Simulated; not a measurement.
{"formula": "CaO2", "space_group": "C2/c", "property": "effective masses", "method": {"name": "r²SCAN without spin–orbit coupling or phonons, as the bare bands' conductivity masses, averaged over each edge's carriers at 300 K", "program": "The DFT code and BoltzTraP2 26.3.1", "known_error": "In our tests against HSE06 with spin–orbit coupling, r²SCAN's mean masses were 8% off for the electrons of 12 semiconductors and 13% off for the holes of nine, which were mostly too light."}, "notes": ["A carrier's mass is the harmonic mean over directions.", "The distance to the next band is the least at one k-point, among the states within 0.1 eV of the edge.", "Coordinates of k are in the reciprocal axes of the conventional cell.", "The remaining notes are on the crystal's structure and ground state.", "The gap in r²SCAN is typically 20 to 30% too narrow, by our tests."], "values": {"electron_mass_mₑ": 0.98, "electron_masses_by_direction_mₑ": {"along a": 0.43, "along b": 1.5, "normal to the ab plane": 12}, "electron_density_of_states_mass_mₑ": 10, "effective_density_of_conduction_states_at_300_K_per_cm3": 8.3e+20, "conduction_bottom_at": "near k = (0.68, 0.32, −0.3)", "distance_to_the_next_conduction_band_eV": 0.0, "hole_mass_mₑ": 2.9, "hole_masses_by_direction_mₑ": {"at 16° from a": 1.6, "along b": 4.2, "at 16° from the normal to the ab plane": 5.4}, "hole_density_of_states_mass_mₑ": 7.5, "effective_density_of_valence_states_at_300_K_per_cm3": 5.1e+20, "valence_top_at": "zone-boundary point k = (0.5, 0.5, −0.5)", "distance_to_the_next_valence_band_eV": 0.14}, "structure": {"cell": {"a": 7.085, "b": 3.557, "c": 6.691, "beta": 118.87}, "sites": [["Ca", "4e", 0, 0.1578, 0.25], ["O", "8f", 0.1662, 0.3433, 0.0197]], "relaxed_in": "r²SCAN", "starting_structure": "a calculated one from the Open Quantum Materials Database"}, "ground_state": {"method": "r²SCAN", "program": "dft", "energy_above_hull_meV_per_atom": 0, "magnetic_order": "none"}, "notes_on_the_results": {"notes": ["The conduction band comes within 0.02 eV of its bottom at the zone-boundary point k = (0.5, 0.5, −0.5) too."]}, "run_times": {"this_property": ["r²SCAN single point with band energies, 6 runs (6 atoms, 144 k-points): from 5 s (bands at 1 k-point) to 12 s (bands at 295 k-points) on 4 vCPUs (AMD EPYC), summing to 53 s.", "BoltzTraP2, band interpolation and Boltzmann transport (6 atoms, 5 bands, 739 irreducible k-points): 16 s on 4 vCPUs (AMD EPYC).", "Together these used 4.6 vCPU-minutes."]}}